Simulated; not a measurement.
{"formula": "Sr2Ag2Ge", "space_group": "C2/m", "property": "relaxed structure and formation energy", "method": {"name": "r²SCAN", "program": "dft", "known_error": "On alloys and other crystals with few anions or none in our tests, it missed measured formation enthalpies by 0.05 eV per atom and volumes by 1.5% on average. Its competing phases and elements may have used any of our builds. Put on one zero, their energies agreed within 0.13 meV per atom in nine of ten, but about one magnetic run in fifty ended in another state."}, "notes": ["A learned potential took the relaxation's first steps, and DFT finished it. No distortion of lower symmetry was looked for, except any that an order of spins or orbitals brings, so the crystal may be unstable against one.", "The hull is built from a list of measured and predicted phases of these elements, in the same method. Most of those were relaxed by a learned potential and then loosely by DFT, which in a few left the potential's cell as it was.", "In our tests the cohesive energies of 22 transition metals missed by 0.4 eV per atom on average, and a compound carries its elements' errors in proportion.", "The states at the Fermi level are averaged over about 0.1 eV.", "A label such as Sr1 counts that element's sites, in the structure's order.", "The formation energy is relative to fcc Sr (ferromagnetic in r²SCAN, unlike the real metal; the moments lower that metal by about 8 meV per Sr atom), fcc Ag and diamond Ge.", "Our list of phases has no other structure of this formula, so none was compared."], "values": {"formation_energy_eV_per_atom": -0.381, "energy_above_hull_meV_per_atom": 79, "cohesive_energy_eV_per_atom": 3.02, "band_gap_eV": 0.0, "states_at_fermi_level_per_eV_per_atom": 0.53, "unenhanced_sommerfeld_coefficient_mJ_per_K2_per_mol_of_atoms": 1.24, "density_g_per_cm3": 5.37, "volume_Å3_per_atom": 28.67, "magnetic_order": "none", "dimensions_of_bonding": 3, "is_polar": false, "nearest_neighbours_Å": {"Ag–Ge": 2.58, "Sr–Ag": 3.24}, "neighbours": {"Sr1": "6 Ag at 3.24 to 3.52 Å, 2 Ge at 3.31 Å and 3 Sr (1 at 4.14 and 2 at 4.15 Å)", "Sr2": "7 Ag at 3.25 to 3.72 Å and 4 Ge (1 at 3.34, 2 at 3.39 and 1 at 3.41 Å)", "Ag1": "2 Ge at 2.58 Å, 1 Ag at 2.76 Å and 6 Sr at 3.24 to 3.42 Å", "Ag2": "1 Ge at 2.72 Å, 1 Ag at 2.89 Å (Ge–Ag–Ag 118°) and 7 Sr at 3.26 to 3.72 Å", "Ge": "3 Ag (2 at 2.58 and 1 at 2.72 Å) and 6 Sr at 3.31 to 3.41 Å"}, "lowest_mixture_of_other_formulas": [{"formula": "SrAg2", "space_group": "Imma", "share_of_atoms": 0.6, "formation_energy_eV_per_atom": -0.287, "structure_is_from": "the Materials Project"}, {"formula": "SrGe", "space_group": "Cmcm", "share_of_atoms": 0.4, "formation_energy_eV_per_atom": -0.721, "structure_is_from": "the Materials Project"}], "energy_above_that_mixture_meV_per_atom": 79}, "structure": {"cell": {"a": 11.501, "b": 4.539, "c": 12.114, "beta": 114.93}, "sites": [["Sr", "4i", 0.0939, 0, 0.387], ["Sr", "4i", 0.3038, 0, 0.8701], ["Ag", "4i", 0.0401, 0, 0.9075], ["Ag", "4i", 0.3893, 0, 0.3841], ["Ge", "4i", 0.4318, 0, 0.18]], "relaxed_in": "r²SCAN", "before_relaxation": {"source": "a calculated one from the Alexandria database", "space_group": "C2/m", "cell": {"a": 11.623, "b": 4.562, "c": 12.19, "beta": 115.51}, "sites": [["Sr", "4i", 0.0932, 0, 0.3885], ["Sr", "4i", 0.3048, 0, 0.868], ["Ag", "4i", 0.0422, 0, 0.9089], ["Ag", "4i", 0.3849, 0, 0.3835], ["Ge", "4i", 0.4301, 0, 0.181]]}}, "notes_on_the_results": {"notes": ["No lower state came from starting with parallel spins."]}, "run_times": {"relaxation_and_ground_state": ["The learned potential PET-MAD, first guess at the structure, which DFT may not use (10 atoms): 14 s on 4 vCPUs (Intel Xeon).", "r²SCAN single point, 2 runs (10 atoms): 27 s (120 k-points, light settings) and 40 s (40 k-points, spin-polarised) on 4 vCPUs (Intel Xeon).", "r²SCAN single point, 3 runs (10 atoms): from 9 s to 22 s (both of those: 120 k-points, spin-polarised, light settings) on 16 vCPUs (Intel Xeon), summing to 46 s.", "r²SCAN relaxation (10 atoms, 128 k-points, 5 steps): 18 s on 16 vCPUs (Intel Xeon).", "r²SCAN single point with band energies (10 atoms, 180 k-points, bands at 253 k-points): 38 s on 16 vCPUs (Intel Xeon).", "Together these used 33 vCPU-minutes."]}}